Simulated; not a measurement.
{"formula": "Zr2Ga", "space_group": "I4/mcm", "property": "relaxed structure and ground state", "method": {"name": "LAK", "program": "VASP 6.6.1", "in_general": "The crystal is relaxed with density functional theory in VASP, a plane-wave PAW code, using LAK, a meta-GGA functional, with spin. DFT starts from a learned potential's guess (PET-MAD or PET-OMat) where that lies near the starting structure, and from the starting structure too where the guess goes far. A few collinear magnetic orders are tried wherever a moment survives, and the relaxation keeps the starting symmetry unless such an order lowers it. All this is at 0 K, for perfectly ordered crystals, without zero-point energy, spin–orbit coupling, a Hubbard U or long-range dispersion forces. VASP gives the energies, forces and stresses, and our own optimiser moves the atoms and the cell, with the stress corrected for the finite cutoff."}, "structure": {"cell": {"a": 6.82, "c": 5.544}, "sites": [["Zr", "8h", 0.1555, 0.6555, 0], ["Ga", "4a", 0, 0, 0.25]], "relaxed_in": "LAK", "starting_structure": "a measured one from the Crystallography Open Database", "before_relaxation": {"space_group": "I4/mcm", "cell": {"a": 6.708, "c": 5.437}, "sites": [["Zr", "8h", 0.1543, 0.6543, 0], ["Ga", "4a", 0, 0, 0.25]]}}, "values": {"volume_Å3_per_atom": 21.49, "density_g_per_cm3": 6.49, "formation_energy_eV_per_atom": -0.529, "band_gap_eV": 0.0, "magnetic_order": "antiferromagnetic", "net_spin_moment_μB_per_formula_unit": 0.0, "largest_atomic_spin_moment_μB": 0.22}, "measured": ["Measured at an unlisted temperature: a = 6.708 Å and c = 5.437 Å (Havinga et al., Journal of the Less-Common Metals 27, 169, 1972; COD 1524521). The relaxed volume is 5.4% larger. In the measured cell, the relaxed fractional coordinates put every atom within 0.02 Å of its measured place."], "notes_on_the_results": {"notes": ["Relaxed Zr₂Ga: space group I4/mcm, 6 atoms in the primitive cell, 21.49 Å³ per atom, 6.49 g/cm³", "Neighbours: Zr has 4 Ga at 2.93 Å and 11 Zr at 3.00 to 3.65 Å. Ga has 2 Ga at 2.77 Å and 8 Zr at 2.93 Å.", "Formation energy: −0.529 eV per atom, from hcp Zr (space group P6_3/mmc) and α-Ga (space group Cmce).", "Magnetism: undecided, since the lowest states are too close to rank with confidence. The results here are for one of them, which is antiferromagnetic, with no net moment. Spins are parallel out to 3.32 Å, and opposed in all of the Zr–Zr pairs at 3.49 Å and in all at 3.65 Å. The moments within atomic spheres, whose radii are about 0.4 of each atom's shortest bond and so grow with it, are Zr ±0.22 μB. DFT often gives a metal weak moments that the real one lacks, so these may not be real.", "This is the lowest state found from eight collinear starts. On the structure relaxed from parallel spins, rougher runs with fewer k-points give the states these energies in meV per Zr, by the share of Zr–Zr pairs that are opposed: this order (all at 3.46 Å), −3.1; no moments, 0. With each relaxed and with the full k-points, this state lies 3.7 meV per Zr below the state without moments.", "Band gap (LAK): none, so it is a metal. The density of states at the Fermi level, averaged over about 0.1 eV, is 0.90 per eV per atom."]}, "run_times": {"this_calculation": ["VASP, LAK single point, 10 runs: from 2.3 min (6 atoms, 192 k-points, light settings) to 19 min (12 atoms, 96 k-points, spin-polarised, light settings) on 4 vCPUs (AMD EPYC), summing to 90 min.", "VASP, LAK single point (6 atoms, 7×7×7 k-mesh, spin-polarised): 5.5 min on 16 vCPUs (AMD EPYC).", "The learned potential PET-OMat, finite-difference Hessian to precondition DFT's relaxation, 4 runs (6 atoms): 9 s each on 4 vCPUs (AMD EPYC), summing to 36 s.", "VASP, LAK relaxation, 4 runs (6 atoms): from 5.5 min (7×7×7 k-mesh, 3 steps) to 16 min (7×7×7 k-mesh, spin-polarised, 4 steps) on 16 vCPUs, summing to 39 min.", "VASP, LAK single point with band energies (6 atoms, 7×7×7 k-mesh, bands at 160 k-points, spin-polarised): 11 min on 16 vCPUs (AMD EPYC).", "Together these used 21 vCPU-hours."]}}